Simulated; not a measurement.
{"material": "Sc5Ge3", "space_group": "P6_3/mcm (193)", "method": "Plane-wave PAW DFT in our DFT code, on a perfect, fully ordered crystal, which may really be disordered, or stable only at another pressure or temperature. The main method, r²SCAN, relaxed it at 0 K within its space group, and searched its primitive cell for a lower electronic or magnetic state. Its Fermi surface is in r²SCAN, PBEsol, LAK (the meta-GGA of Lebeda, Aschebrock and Kümmel), HSE06 and r²SCAN with spin–orbit coupling, all from that structure and any moments, with no further search. Spin–orbit coupling is left out unless it's named. The interpolated bands were cut into sheets at a row of energies, for a thermal mean at 295 K, and Chambers's formula was summed over the electrons' semiclassical orbits on them, without magnetic breakdown. Except in any section on phonons, the scattering isn't calculated. Every state is assumed to have either the same mean free path λ or the same relaxation time, whose size then cancels from the weak-field Hall coefficient. In PBEsol, LAK and r²SCAN with spin–orbit coupling the sheets are the program's coarser ones, since the run with the usual ones failed. The Hall tensors for assumed scattering in PBEsol, LAK and r²SCAN with spin–orbit coupling, at 295 K, and any bands' parts of them, come instead from further runs, in which our own code summed the weak-field limit of Chambers's formula over the sheets' triangles, with no orbits. Those sheets were cut at the usual accuracy.", "definitions": "The Hall tensor R is that of E = (R B) × J, and is negative for electrons. Its mean is a third of its trace. The Hall density is 1/|eR|, from that mean, and counts the carriers only for a single round pocket. ρλ is the resistivity times an equal path, and its mean is that of the mean conductivity. The Hall mobility is the size of the mean R over the mean resistivity, so in an anisotropic metal it mixes directions. It's left out where the anisotropy is extreme, or puts it above the mobility for every choice of axes. The ballistic conductance is per area of the named plane. x lies along a, y in the plane of a and b, and z at right angles to both.", "tests": "Our tests, as shares of a Hall tensor's largest component (or of 0.5e-10 m³/C, if that is more), for assumed scattering: in the main method, finer meshes and sheets moved about 4,000 metals' tensors at 0 K by a median 0.3%, about one in 100 by over 10%, and the worst by 56%. Our own sum over the triangles stands in for the orbits where the usual sheets failed, where ρλ differs over tenfold between directions, or where the tensors at 0 and 295 K lie very far apart. In PBEsol, VASP with BoltzTraP2 repeated 131 cells of up to 8 atoms within a median 2.5% for equal paths and 5% for equal times, though a tenth were over about 20% off, and the worst 73%. The finer settings moved the mean transverse magnetoresistance at 100 T nm by a median 0.3% of itself and up to 20%, where it's over 0.001%. HSE06's k-mesh is twice as coarse as the others', and neither it nor the phonons' meshes were tested.", "lab_check": "Our Hall coefficients missed their lab check, which was fixed beforehand for equal paths. In 15 nonmagnetic compounds at room temperature, two of them silicides and none an aluminide, the main method's differed from the measured ones by a median 59%, with one sign wrong, and 5 of 14 elements' signs were wrong too. For equal times the compounds' differed by 57%, with no sign wrong. With the phonons' own scattering they differed by 39%, with no sign wrong, in the 14 that gave a value. Most of the measurements are of films or were read off figures, and three doubtful ones were left out. Other studies of three of our worst misses, which we looked for only afterwards, differ from those used by up to tenfold and lie nearer to ours, so these figures may overstate our errors up to twofold.", "series": ["The Ge–Sc system: Hall coefficients", "Crystals in P6_3/mcm with 6 Ge and 4+6 X in the primitive cell: Hall coefficients", "Crystals in P6_3/mcm with 4+6 Sc and 6 X in the primitive cell: Hall coefficients"], "doubts": ["Some of these results are doubtful; see the notes after them."], "with_the_phonons'_scattering": "Its phonons weren't calculated, so its stability is unchecked too.", "Hall_coefficient_at_295_K_for_assumed_scattering_1e-10_m3_C": {"r²SCAN": {"equal_mean_free_paths": {"field along a": -4.89, "field along c": -9.07, "mean": -6.28}, "equal_relaxation_times": {"field along a": -4.82, "field along c": -1.29, "mean": -3.65}}, "PBEsol": {"equal_mean_free_paths": {"field along a": -5.4, "field along c": -10.2, "mean": -7.0}, "equal_relaxation_times": {"field along a": -10.3, "field along c": -5.49, "mean": -8.72}}, "LAK": {"equal_mean_free_paths": {"field along a": -4.37, "field along c": -10.6, "mean": -6.44}, "equal_relaxation_times": {"field along a": -3.62, "field along c": -2.58, "mean": -3.27}}, "HSE06": {"equal_mean_free_paths": {"field along a": -4.53, "field along c": -7.05, "mean": -5.37}, "equal_relaxation_times": {"field along a": -0.194, "field along c": 2.08, "mean": 0.563}}, "r²SCAN with spin–orbit coupling": {"equal_mean_free_paths": {"field along a": -5.12, "field along c": -9.03, "mean": -6.42}, "equal_relaxation_times": {"field along a": -5.51, "field along c": -1.66, "mean": -4.23}}}, "its_mean_for_equal_paths": {"sign": "All 5 methods with a value have it negative, though they share that assumption.", "range_across_methods_1e-10_m3_C": 1.63, "as_percent_of_their_mean_size": 26.0, "equal_times_give_the_opposite_sign_in": ["HSE06"]}, "from_that_mean": {"r²SCAN": {"sign": "as of electrons", "Hall_density_1e22_per_cm3": 0.994, "Hall_density_per_atom": 0.2, "Hall_mobility_for_each_nm_of_path_cm2_V_s": 1.78}, "PBEsol": {"sign": "as of electrons", "Hall_density_1e22_per_cm3": 0.892, "Hall_density_per_atom": 0.179, "Hall_mobility_for_each_nm_of_path_cm2_V_s": 2.04}, "LAK": {"sign": "as of electrons", "Hall_density_1e22_per_cm3": 0.969, "Hall_density_per_atom": 0.195, "Hall_mobility_for_each_nm_of_path_cm2_V_s": 1.86}, "r²SCAN with spin–orbit coupling": {"sign": "as of electrons", "Hall_density_1e22_per_cm3": 0.972, "Hall_density_per_atom": 0.196, "Hall_mobility_for_each_nm_of_path_cm2_V_s": 1.82}}, "by_band_in_r²SCAN_for_equal_paths": {"about": "The bands near the Fermi level, upwards in energy, but for those with next to no part. Two that a screw axis sticks together on a face of the zone count as one.", "bands": [{"percent_of_the_conductivity": 0.0, "part_of_the_mean_Hall_coefficient_1e-10_m3_C": 0.005}, {"percent_of_the_conductivity": 91.4, "part_of_the_mean_Hall_coefficient_1e-10_m3_C": -2.21}, {"percent_of_the_conductivity": 8.6, "part_of_the_mean_Hall_coefficient_1e-10_m3_C": -4.08}]}, "magnetoresistance": {"about": "The rise of the resistivity in a field, in % and to no finer than 0.001, for equal paths. It depends only on the field times the path. A mean is over fields and currents along x, y and z. These values have no lab check.", "transverse_mean": {"r²SCAN": {"100 T nm": 1.9, "1000 T nm": 46.0}, "PBEsol": {"100 T nm": 2.1, "1000 T nm": 47.0}, "LAK": {"100 T nm": 2.1, "1000 T nm": 47.0}, "HSE06": {"100 T nm": 1.8, "1000 T nm": 47.0}, "r²SCAN with spin–orbit coupling": {"100 T nm": 1.9, "1000 T nm": 46.0}}, "longitudinal_mean": {"r²SCAN": {"100 T nm": 0.75, "1000 T nm": 15.0}, "PBEsol": {"100 T nm": 0.82, "1000 T nm": 15.0}, "LAK": {"100 T nm": 0.73, "1000 T nm": 14.0}, "HSE06": {"100 T nm": 0.68, "1000 T nm": 15.0}, "r²SCAN with spin–orbit coupling": {"100 T nm": 0.72, "1000 T nm": 14.0}}, "in_r²SCAN_at_100_T_nm": {"field along x": {"current along x": 1.0, "current along y": 2.4, "current along z": 1.4}, "field along y": {"current along x": 2.4, "current along y": 1.0, "current along z": 1.4}, "field along z": {"current along x": 2.0, "current along y": 2.0, "current along z": 0.18}}}, "Fermi_surface": {"r²SCAN": {"rho_lambda_1e-16_ohm_m2": {"along a": 39.5, "along c": 29.1, "mean": 35.3}, "mean_speed_1e5_m_s": 2.13, "ballistic_conductance_1e15_S_m2": {"(0001)": 0.233, "(10-10)": 0.191, "(11-20)": 0.191, "(10-11)": 0.225}}, "PBEsol": {"rho_lambda_1e-16_ohm_m2": {"along a": 38.0, "along c": 28.8, "mean": 34.4}, "mean_speed_1e5_m_s": 2.03, "ballistic_conductance_1e15_S_m2": {"(0001)": 0.238, "(10-10)": 0.199, "(11-20)": 0.198, "(10-11)": 0.23}}, "LAK": {"rho_lambda_1e-16_ohm_m2": {"along a": 37.5, "along c": 29.8, "mean": 34.6}, "mean_speed_1e5_m_s": 2.2, "ballistic_conductance_1e15_S_m2": {"(0001)": 0.231, "(10-10)": 0.2, "(11-20)": 0.198, "(10-11)": 0.228}}, "HSE06": {"rho_lambda_1e-16_ohm_m2": {"along a": 40.2, "along c": 28.7, "mean": 35.4}, "mean_speed_1e5_m_s": 2.61, "ballistic_conductance_1e15_S_m2": {"(0001)": 0.235, "(10-10)": 0.188, "(11-20)": 0.187, "(10-11)": 0.226}}, "r²SCAN with spin–orbit coupling": {"rho_lambda_1e-16_ohm_m2": {"along a": 39.6, "along c": 29.2, "mean": 35.4}, "mean_speed_1e5_m_s": 2.11, "ballistic_conductance_1e15_S_m2": {"(0001)": 0.233, "(10-10)": 0.191, "(11-20)": 0.19, "(10-11)": 0.225}}}, "at_0_K": {"Hall_coefficient_1e-10_m3_C": {"r²SCAN": {"equal_mean_free_paths": {"field along a": -4.63, "field along c": -5.9, "mean": -5.05}, "equal_relaxation_times": {"field along a": -3.18, "field along c": -1.1, "mean": -2.48}}}, "largest_change_of_a_component_with_finer_meshes_and_sheets_in_r²SCAN": {"equal_mean_free_paths": {"1e-10_m3_C": 0.015, "percent_of_the_largest_component": 0.3}, "equal_relaxation_times": {"1e-10_m3_C": 0.07, "percent_of_the_largest_component": 2.2}}}, "copper_calculated_likewise": {"Hall_coefficient_at_295_K_1e-10_m3_C": {"with_the_phonons'_scattering": {"r²SCAN": -0.399, "PBEsol": -0.389, "RPBE": -0.477}, "equal_mean_free_paths": {"r²SCAN": -0.357, "PBEsol": -0.358, "LAK": -0.35, "HSE06": -0.375}, "equal_relaxation_times": {"r²SCAN": -0.452, "PBEsol": -0.453, "LAK": -0.444, "HSE06": -0.472}}, "transverse_magnetoresistance_at_100_T_nm_percent": {"r²SCAN": 0.027, "PBEsol": 0.027, "LAK": 0.027, "HSE06": 0.028}}, "structure_in_r²SCAN": {"conventional_cell": {"lengths_A": [7.9358, 7.9358, 5.9031], "angles_deg": [90.0, 90.0, 120.0]}, "primitive_vectors_A": [[7.9358, 0.0, 0.0], [-3.9679, 6.8726, 0.0], [0.0, 0.0, 5.9031]], "fractional_sites": [["Sc", 0.3333, 0.6667, 0.0], ["Sc", 0.6667, 0.3333, 0.5], ["Sc", 0.6667, 0.3333, 0.0], ["Sc", 0.3333, 0.6667, 0.5], ["Sc", 0.2413, 0.0, 0.25], ["Sc", 0.0, 0.2413, 0.25], ["Sc", 0.7587, 0.7587, 0.25], ["Sc", 0.7587, 0.0, 0.75], ["Sc", 0.0, 0.7587, 0.75], ["Sc", 0.2413, 0.2413, 0.75], ["Ge", 0.607, 0.0, 0.25], ["Ge", 0.0, 0.607, 0.25], ["Ge", 0.393, 0.393, 0.25], ["Ge", 0.393, 0.0, 0.75], ["Ge", 0.0, 0.393, 0.75], ["Ge", 0.607, 0.607, 0.75]]}, "notes_on_the_results": {"doubts": ["In HSE06 the program warned of a possible lower state, with a gap or unpaired spins, though true metals can get that warning too. None was searched for."]}, "run_times": ["r²SCAN relaxation of the crystal, with a search for lower electronic states, in our DFT code (16 atoms): 318 s on 32 vCPUs (Intel Xeon).", "r²SCAN Fermi sheets at 295 K, with their orbits in a magnetic field, in our DFT code (16 atoms): 785 s on 16 vCPUs (Intel Xeon).", "r²SCAN Fermi sheets at 0 K, with their orbits in a magnetic field, in our DFT code, 2 runs (16 atoms): 24 to 115 s each on 16 vCPUs (AMD EPYC, Intel Xeon).", "PBEsol Fermi sheets at 295 K, with their orbits in a magnetic field, in our DFT code, in which at least one calculation stopped for want of memory: 100 s on 16 vCPUs (Intel Xeon).", "PBEsol Fermi sheets at 295 K, with their orbits in a magnetic field, in our DFT code (16 atoms): 20 s on 16 vCPUs (AMD EPYC).", "LAK Fermi sheets at 295 K, with their orbits in a magnetic field, in our DFT code, in which at least one calculation stopped for want of memory: 73 s on 16 vCPUs (AMD EPYC).", "LAK Fermi sheets at 295 K, with their orbits in a magnetic field, in our DFT code (16 atoms): 73 s on 16 vCPUs (AMD EPYC 9755).", "HSE06 Fermi sheets at 295 K, with their orbits in a magnetic field, in our DFT code (16 atoms): 187 s on 16 vCPUs (AMD EPYC 9R45).", "r²SCAN with spin–orbit coupling Fermi sheets at 295 K, with their orbits in a magnetic field, in our DFT code, in which at least one calculation stopped for want of memory: 194 s on 16 vCPUs (AMD EPYC).", "r²SCAN with spin–orbit coupling Fermi sheets at 295 K, with their orbits in a magnetic field, in our DFT code (16 atoms): 118 s on 16 vCPUs (AMD EPYC 9755).", "PBEsol Fermi sheets at 295 K, for the sum over their triangles, in our DFT code, 2 runs (16 atoms): 30 to 283 s each on 16 vCPUs (Intel Xeon).", "LAK Fermi sheets at 295 K, for the sum over their triangles, in our DFT code, 2 runs (16 atoms): 51 to 515 s each on 16 vCPUs (Intel Xeon).", "r²SCAN with spin–orbit coupling Fermi sheets at 295 K, for the sum over their triangles, in our DFT code, 2 runs (16 atoms): 196 to 1,003 s each on 16 vCPUs (AMD EPYC, Intel Xeon)."]}